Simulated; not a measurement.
{"formula": "BaAgAlF6", "space_group": "P312", "property": "effective masses", "method": {"name": "r²SCAN without spin–orbit coupling or phonons, as the bare bands' conductivity masses, averaged over each edge's carriers at 300 K", "program": "The DFT code and BoltzTraP2 26.3.1", "known_error": "We have no test on bands as narrow as its holes', whose masses depend strongly on the functional, and whose real carriers often hop as small polarons, while in our tests the electrons' masses of 12 semiconductors were 8% off HSE06's."}, "notes": ["A carrier's mass is the harmonic mean over directions.", "The distance to the next band is the least at one k-point, among the states within 0.1 eV of the edge.", "A density-of-states mass gives the effective density of states at 300 K, and can lie under the conductivity mass where a band isn't parabolic.", "Spin–orbit coupling splits a degenerate valence top, and can make the holes' density-of-states mass lighter.", "Values are capped at 50 mₑ. A heavier mass is only rough, and the interpolation's noise can make it far too light.", "The remaining notes are on the crystal's structure and ground state.", "r²SCAN puts Cu's and Ag's filled d levels too high, so such a compound's gap is typically 1 to 2 eV too narrow, and can close."], "values": {"electron_mass_mₑ": 0.63, "electron_masses_by_direction_mₑ": {"in the ab plane": 0.6, "along c": 0.7}, "electron_density_of_states_mass_mₑ": 0.63, "effective_density_of_conduction_states_at_300_K_per_cm3": 1.2e+19, "conduction_bottom_at": "Γ", "distance_to_the_next_conduction_band_eV": 2.67, "hole_mass_mₑ": 41, "hole_masses_by_direction_mₑ": {"in the ab plane": 30, "along c": "over 50"}, "hole_density_of_states_mass_mₑ": 34, "effective_density_of_valence_states_at_300_K_per_cm3": 5e+21, "valence_top_at": "A", "distance_to_the_next_valence_band_eV": 0.0}, "structure": {"cell": {"a": 5.731, "c": 5.139}, "sites": [["Ag", "1a", 0, 0, 0], ["Ba", "1d", "1/3", "2/3", 0.5], ["Al", "1e", "2/3", "1/3", 0], ["F", "6l", 0.4097, 0.0717, 0.7964]], "relaxed_in": "r²SCAN", "starting_structure": "a calculated one from the Alexandria database"}, "ground_state": {"method": "r²SCAN", "program": "dft", "energy_above_hull_meV_per_atom": 62, "magnetic_order": "none"}, "notes_on_the_results": {"notes": ["Holes, whose edge lies at A: 29.7 mₑ in the ab plane and 190 along c, with a harmonic mean of 41.3. Their density-of-states mass, with all bands and valleys, is 33.9 mₑ. Two bands meet at the edge."]}, "run_times": {"this_property": ["r²SCAN single point with band energies, 4 runs (9 atoms, 80 k-points): from 8 s (bands at 1 k-point) to 17 s (bands at 65 k-points) on 4 vCPUs (AMD EPYC), summing to 54 s.", "r²SCAN single point with band energies, 2 runs (9 atoms, 80 k-points, bands at 320 k-points): 12 to 18 s each on 16 vCPUs (AMD EPYC).", "BoltzTraP2, band interpolation and Boltzmann transport (9 atoms, 3 bands, 118 irreducible k-points): 7 s on 4 vCPUs (Intel Xeon).", "Together these used 12 vCPU-minutes."]}}